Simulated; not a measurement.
{"formula": "Ba3Ce2(CO3)5F2", "space_group": "C2/m", "property": "Bader charges", "method": {"name": "r²SCAN+U (U = 1 eV on Ce), with Bader's analysis of the density", "program": "our DFT code", "known_error": "In our tests on over 100 crystals, our DFT code's and VASP's mean charges of an element differed by 0.01 e in the median, and by about 0.3 e at most, in perchlorates, where our DFT code's match a calculation with all the electrons."}, "notes": ["Sites are numbered by element in the order of the structure's list, and are given only where an element's atoms differ by 0.05 e or more.", "A Bader charge is not an oxidation state: in a salt it's usually smaller, and in an alloy it also counts how the atoms share the space.", "Our own script averages the atoms' charges, and gives any maximum of the density on a bond between two like atoms of a non-metal or metalloid to those atoms.", "The remaining notes are on the crystal's structure and ground state.", "In our tests on UO₂, CeO₂ and CeF₃, the gap in r²SCAN+U was about 1 to 3 eV too narrow (against the measured gaps in Chen and Kaltsoyannis, J. Phys. Chem. C 126, 11426, 2022; Lukens et al., Chemical Science, 2023; and Itoh et al., Journal of Luminescence, 2009).", "r²SCAN+U can choose the wrong magnetic order, or give one to a crystal that really has none."], "caution": "The crystal's structure or ground state is in some doubt; see the notes after the results.", "values": {"mean_charges_e": {"Ba": 1.7, "Ce": 2.29, "C": 2.35, "O": -1.32, "F": -0.83}, "charges_of_unlike_sites_e": {"Ba1": 1.7, "Ba2": 1.74, "Ba3": 1.71, "Ba4": 1.68}, "mean_basin_volumes_Å3": {"Ba": 23.6, "Ce": 16.8, "C": 3.1, "O": 13.9, "F": 14.9}}, "structure": {"cell": {"a": 21.415, "b": 5.088, "c": 13.222, "beta": 94.74}, "sites": [["Ba", "2a", 0, 0, 0], ["Ba", "2d", 0, 0.5, 0.5], ["Ba", "4i", 0.1858, 0, 0.5952], ["Ba", "4i", 0.3076, 0, 0.8992], ["Ce", "4i", 0.1004, 0, 0.3148], ["Ce", "4i", 0.395, 0, 0.2116], ["C", "4i", 0.0411, 0, 0.7006], ["C", "4i", 0.15, 0, 0.9601], ["C", "4i", 0.2543, 0, 0.2243], ["C", "4i", 0.3392, 0, 0.598], ["C", "4i", 0.4516, 0, 0.8535], ["O", "4i", 0.0992, 0, 0.7344], ["O", "4i", 0.1943, 0, 0.2196], ["O", "4i", 0.2055, 0, 0.0032], ["O", "4i", 0.3976, 0, 0.6319], ["O", "4i", 0.4904, 0, 0.1139], ["O", "8j", 0.0121, 0.2188, 0.6869], ["O", "8j", 0.0781, 0.2809, 0.1593], ["O", "8j", 0.1208, 0.2186, 0.9413], ["O", "8j", 0.1893, 0.2799, 0.4158], ["O", "8j", 0.2149, 0.2829, 0.7757], ["F", "4i", 0.0727, 0, 0.4846], ["F", "4i", 0.3754, 0, 0.3876]], "relaxed_in": "r²SCAN+U (U = 1 eV on Ce)", "starting_structure": "a calculated one from the Materials Project"}, "ground_state": {"method": "r²SCAN+U", "program": "our DFT code", "energy_above_hull_meV_per_atom": 1, "magnetic_order": "ferromagnetic", "kind_of_order_is_decided_in_this_method": false}, "notes_on_the_results": {"notes": ["The remaining notes are on the crystal's structure and ground state.", "The magnetic order is undecided, since the lowest states are too close to rank with confidence."]}, "run_times": {"this_property": ["Our DFT code, r²SCAN+U single point with Bader charges (54 atoms, 60 k-points, spin-polarised): 4.3 min on 16 vCPUs (AMD EPYC)."]}}